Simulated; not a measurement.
{"formula": "RbFeRuAs2", "space_group": "I-4m2", "property": "band gap", "method": {"name": "HSE06, without phonons or spin–orbit coupling", "program": "dft", "known_error": "In our tests HSE06 closed several narrow gaps, of up to 0.3 eV, and an optical one of 0.75 eV. A zero can also be false where the real crystal has a lower symmetry."}, "notes": ["The run keeps the crystal's symmetry, so it could miss a gap that needs orbitals or charges to order.", "The remaining notes are on the crystal's structure and ground state.", "r²SCAN puts the magnetic metals Cr, Fe and Co too low in energy beside many of their compounds, so one that has been made can seem unstable, most of all where that element is among its competing phases.", "r²SCAN can give a metal moments that are too large, or that the real one lacks, and can choose the wrong order."], "caution": "The crystal's structure or ground state is in some doubt; see the notes after the results.", "values": {"band_gap_eV": 0.0}, "structure": {"cell": {"a": 3.876, "c": 14.66}, "sites": [["Rb", "2a", 0, 0, 0], ["Fe", "2c", 0, 0.5, 0.25], ["Ru", "2d", 0, 0.5, 0.75], ["As", "4e", 0, 0, 0.3487]], "relaxed_in": "r²SCAN", "starting_structure": "a calculated one from the Open Quantum Materials Database"}, "ground_state": {"method": "r²SCAN", "program": "dft", "energy_above_hull_meV_per_atom": 41, "band_gap_eV": 0.0, "magnetic_order": "antiferromagnetic"}, "notes_on_the_results": {"notes": ["The remaining notes are on the crystal's structure and ground state.", "Against the structure on which the magnetic orders were first compared, the lowest one's relaxation strains the crystal by up to 2.0%."]}, "run_times": {"this_property": ["HSE06 single point with band energies (10 atoms, 90 k-points, bands at 9 k-points, spin-polarised): 4.1 min on 16 vCPUs (Intel Xeon).", "HSE06 single point (10 atoms, 90 k-points, spin-polarised): 2.6 min on 16 vCPUs (Intel Xeon).", "Together these used 1.8 vCPU-hours."]}}